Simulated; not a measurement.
{"formula": "Ag2CdSnS4", "space_group": "Pc", "property": "point defect", "of": {"defect": "Li on Cd's site"}, "method": {"name": "HSE06 supercell at one k-point, with the atoms held where r²SCAN+rVV10 left them after a search in PBEsol, and corrected for its size", "program": "VASP 6.6.1, with our DFT code for the band gap and the permittivities, and pydefect 0.10.1 for the correction"}, "notes": ["Charges from +1 to −1 were calculated, in a supercell of 48 atoms whose images lie 9.7 Å apart. There, at one mean-value k-point, away from Γ, VASP relaxed eleven defect structures with PBEsol, and then, with r²SCAN+rVV10, the best at each charge that the defect held. A relaxation stops, often at its first step in the second functional, once it is predicted to gain under 4 meV more in the first or 8 meV in the second, and that gain is counted. One that runs out of steps may have up to 50 meV left. The size correction (after Kumagai and Oba) uses a static permittivity of 9.1 to 9.5 by axis.", "This Li has no valence electron left to give once the defect's charge is −1, so at +1 the further holes are on the host's atoms. Only the nearest neighbours are listed, so longer bonds may be left out.", "The remaining notes are on the crystal's structure and ground state.", "r²SCAN+rVV10 puts Cu's and Ag's filled d levels too high, so such a compound's gap is typically 0.6 to 1.1 eV too narrow, and can close."], "structure": {"cell": {"a": 6.73, "b": 7.037, "c": 10.608, "beta": 129.5}, "sites": [["Ag", "2a", 0, 0.1566, 0], ["Ag", "2a", 0.2629, 0.3293, 0.7515], ["Cd", "2a", 0.7474, 0.324, 0.2448], ["Sn", "2a", 0.4981, 0.1742, 0.4981], ["S", "2a", 0.1353, 0.3306, 0.2552], ["S", "2a", 0.3736, 0.1474, 0.9961], ["S", "2a", 0.6271, 0.3324, 0.7421], ["S", "2a", 0.8579, 0.1781, 0.5]], "relaxed_in": "r²SCAN+rVV10", "starting_structure": "a calculated one from the Open Quantum Materials Database"}, "values": {"host_band_gap_eV": 1.58, "stable_charges": [1, -1], "further_charges_may_be_stable": true, "transition_levels": [{"charges": "+1/-1", "above_valence_band_eV": 0.17, "below_conduction_band_eV": 1.42}]}, "ground_state": {"method": "r²SCAN+rVV10", "program": "our DFT code", "energy_above_hull_meV_per_atom": 6, "magnetic_order": "none"}, "notes_on_the_results": {"notes": ["VASP then ran HSE06 on three of the defect's structures and on the perfect cell, with the atoms held. Those are the states that were stable in r²SCAN or might become so, and the hybrid hasn't tested any other charge. The valence-band top is the perfect cell's highest level, moved by r²SCAN's step from its k-point to the true top, and the gap of 1.6 eV is HSE06's by our DFT code. These values leave out spin–orbit coupling, which narrows the ground state's gap by 0.02 eV.", "As the Fermi level rises through the gap, the defect's charge goes from +1 to −1. (+1/−1) lies 0.17 eV above the valence-band top and 1.42 eV below the conduction-band bottom. It takes more than one electron at once, but there the charge 0 lies 0.06 eV higher, so near that a negative U isn't shown.", "Counting from the valence-band top, the study from r²SCAN+rVV10's energies, in the same gap, has (+1/0) at 0.04 eV; (0/−1) shallow, about 0.1 eV from the valence-band top by a hydrogen-like model. Not all of that study's levels are settled.", "At a charge of −1, it has 4 S at 2.43 to 2.47 Å, where Cd had 4 S at 2.53 Å. At a charge of +1, it has 4 S at 2.33 to 2.52 Å, where Cd had 4 S at 2.53 Å, and lies 0.6 Å off the site, and 2 S atoms have moved 1.1 Å off their sites, and two S have formed a bond of 2.09 Å."], "on_the_method": {"known_error": "Only two deep acceptors' levels were checked, which were 0.06 and 0.13 eV deeper than measured."}}, "run_times": {"this_property": ["Our DFT code, r²SCAN single point (16 atoms, 36 k-points): 19 s on 4 vCPUs (AMD EPYC).", "Our DFT code, r²SCAN single point (16 atoms, 96 k-points): 12 s on 16 vCPUs (AMD EPYC).", "Our DFT code, r²SCAN single point with band energies (16 atoms, 72 k-points, bands at 127 k-points): 30 s on 16 vCPUs (AMD EPYC).", "Our DFT code, r²SCAN single point with band energies, 2 runs (16 atoms): 30 s (54 k-points, bands at 4 k-points) and 36 s (72 k-points, bands at 5 k-points) on 4 vCPUs (AMD EPYC).", "Our DFT code, HSE06 single point (16 atoms, 54 k-points): 2.7 min on 32 vCPUs (AMD EPYC).", "Our DFT code, r²SCAN DFPT Γ-point phonons, permittivity and Born charges with their ground state (16 atoms, 72 k-points, 294-point k-mesh for the density and further k-points of its own for the field's response): 7.8 min on 16 vCPUs (AMD EPYC).", "pydefect, finite-size charge corrections, 13 runs: 2 to 3 s each on 4 vCPUs (AMD EPYC), summing to 30 s.", "Its runs, timed or not, include those on the perfect crystal, and the semilocal search for the defect's structures."]}}